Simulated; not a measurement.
{"formula": "TlBeGaBr4", "space_group": "P2_1/m", "property": "refractive index and optical absorption", "method": {"name": "r²SCAN+rVV10 by independent particles, moved to HSE06's gap, without excitons, local fields, phonons or spin–orbit coupling", "program": "dft", "known_error": "In our tests on 54 crystals with direct gaps over 1.2 eV, it missed the refractive index measured below the gap by 3% on average, while Abbe numbers were about a quarter too high, and absorption near the edge was often only half the measured."}, "notes": ["If p, d or f levels of Tl form a band edge, spin–orbit coupling mixes them, which can brighten a weak or forbidden transition, though not one that parity forbids, and can shrink the spread between polarisations.", "The onsets share the error of HSE06's gap. In our tests on ten halides of Tl or Pb, HSE06 without spin–orbit coupling missed the measured gap by 0.3 eV on average, either way.", "In our tests on five halides of Tl or Pb, HSE06's gap with the coupling was 0.4 to 1.0 eV narrower than the measured one.", "Coordinates of k are in the reciprocal axes of the conventional cell.", "The remaining notes are on the crystal's structure and ground state.", "Without spin–orbit coupling, the gap in r²SCAN+rVV10 of a halide of Tl or Pb is typically about 10% too narrow.", "With spin–orbit coupling a gap in r²SCAN+rVV10 is usually too narrow, so it needn't be nearer the real one than the gap without."], "caution": "Some of these results are doubtful; see the notes after them.", "structure": {"cell": {"a": 6.503, "b": 7.036, "c": 9.284, "beta": 110.73}, "sites": [["Tl", "2e", 0.1938, 0.25, 0.4099], ["Be", "2e", 0.6862, 0.25, 0.7867], ["Ga", "2e", 0.2827, 0.25, 0.964], ["Br", "2e", 0.8701, 0.25, 0.037], ["Br", "2e", 0.9154, 0.25, 0.6622], ["Br", "4f", 0.5228, 0.5001, 0.275]], "relaxed_in": "r²SCAN+rVV10", "starting_structure": "a calculated one from the Alexandria database"}, "values": {"refractive_index_at_long_wavelengths": 2.12, "electronic_permittivity": 4.47, "refractive_index_at_589_nm": 2.2, "refractive_index_at_589_nm_by_polarisation": {"along b": 2.16, "nearly perpendicular to the bc plane": 2.2, "at 10° from c": 2.25}, "birefringence_at_long_wavelengths": 0.08, "birefringence_at_589_nm": 0.09, "abbe_number": 18, "onset_of_direct_absorption_at_1_per_μm_eV": 3.96, "onset_above_band_gap_eV": 0.28, "onset_of_direct_absorption_at_10_per_μm_eV": 4.35, "direct_absorption_at_589_nm_per_μm": 0, "efficiency_of_an_ideal_solar_cell_0.5_μm_thick_by_direct_absorption_percent": 0.1}, "ground_state": {"method": "r²SCAN+rVV10", "program": "dft", "energy_above_hull_meV_per_atom": 44, "magnetic_order": "none"}, "notes_on_the_results": {"notes": ["Every transition is moved up by 0.50 eV, which makes the least direct gap 3.80 eV, as in HSE06. The band gap in HSE06 is 3.68 eV, and without phonons nothing is absorbed between the two.", "The transition across r²SCAN+rVV10's least direct gap, at a point near k = (0.5, 0.28, 0), is weak: its Kane energy 2|p|²/m is 0.33 eV, as a mean over polarisations. The first transition at that point whose mean Kane energy is 1 eV or more lies 0.56 eV higher.", "Some polarisation reaches 1 per μm at 3.84 eV, and at 4.06 eV all of them do, a spread of 0.22 eV. The first polarisation lies along a and the last at 42° from c, 67° apart.", "Up to 11 eV, the mean ε₂, smoothed by 0.1 eV, has a peak of 8.1 at 6.1 eV.", "Spin–orbit coupling, which is left out, narrows the least direct gap by 0.15 eV, and may move the onsets by as much."]}, "run_times": {"this_property": ["HSE06 single point with band energies (14 atoms, 18 k-points, bands at 8 k-points): 16 s on 16 vCPUs (Intel Xeon).", "r²SCAN+rVV10 single point with independent-particle optics (14 atoms, 54 k-points, 127 bands, k·p interpolation between the k-points): 1.8 min on 4 vCPUs (Intel Xeon).", "r²SCAN+rVV10 single point with independent-particle optics (14 atoms, 54 k-points, 1 k-point for the optics, 31 empty bands): 51 s on 4 vCPUs (Intel Xeon).", "Together these used 15 vCPU-minutes."]}}